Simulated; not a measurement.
{"formula": "La6Ag2AuC", "space_group": "P2_1/c", "property": "electric field gradients and quadrupole couplings", "method": {"name": "r²SCAN", "program": "dft", "known_error": "In our tests on 74 crystals, none a known magnet or with a U, 83 quadrupole couplings lay typically 10% from the measured ones, but small ones can be far off, and in four salts with nearly degenerate d orbitals Fe's Mössbauer splittings were mostly 1.6 to 3 times too large."}, "notes": ["The gradients are for atoms at rest. Vzz is the tensor's principal value of largest size. A coupling is the size of eQVzz/h, for the isotope's tabulated quadrupole moment Q (Stone, IAEA, INDC(NDS)-0833, 2021). A site's number counts its element's sites in the structure's order. The gradients are calculated with harder PAW data than usual, which can change the gradients at elements other than Au by about a tenth.", "Spin–orbit coupling is left out, which can move the gradients at and beside Au. In our tests it moved some heavy elements' by next to nothing, and Bi's in Bi₂Se₃ by over half.", "The gradients are those of the magnetic state, whose order, uneven filling of the orbitals or slight distortion can give a site a gradient or an asymmetry that the structure's symmetry forbids. Where it makes a site's atoms differ, the largest is given. An NQR line leaves out the hyperfine field of that order, which would split it."], "caution": "Some of these results are doubtful; see the notes after them.", "structure": {"cell": {"a": 7.135, "b": 7.911, "c": 12.276, "beta": 119.86}, "sites": [["La", "4e", 0.1472, 0.168, 0.4475], ["La", "4e", 0.3004, 0.7062, 0.4332], ["La", "4e", 0.4046, 0.0347, 0.2676], ["Ag", "4e", 0.1781, 0.1047, 0.7426], ["Au", "2a", 0, 0, 0], ["C", "2d", 0.5, 0, 0.5]], "relaxed_in": "r²SCAN", "starting_structure": "a calculated one from the Alexandria database"}, "values": {"sites": {"La1": {"Vzz_1e21_V_per_m2": -16.3, "asymmetry": 0.06, "isotope": "139La", "quadrupole_coupling_size_MHz": 81.2, "highest_NQR_line_MHz": 17.4}, "La2": {"Vzz_1e21_V_per_m2": -18.6, "asymmetry": 0.28, "isotope": "139La", "quadrupole_coupling_size_MHz": 92.7, "highest_NQR_line_MHz": 19.7}, "La3": {"Vzz_1e21_V_per_m2": -15.9, "asymmetry": 0.58, "isotope": "139La", "quadrupole_coupling_size_MHz": 79.4, "highest_NQR_line_MHz": 16.4}, "Ag": {"Vzz_1e21_V_per_m2": 8.32, "asymmetry": 0.86}, "C": {"Vzz_1e21_V_per_m2": 0.24, "asymmetry": 0.53}}}, "ground_state": {"method": "r²SCAN", "program": "dft", "energy_above_hull_meV_per_atom": 59, "magnetic_order": "ferromagnetic", "kind_of_order_is_decided_in_this_method": false}, "notes_on_the_results": {"notes": ["By Löwdin's projections, Au's d orbitals hold 9.57 electrons, and dxy + dx²−y² − (dxz + dyz)/2 − dz² is +0.01, with z along the axis of Vzz. These counts move charge from anions to cations, so they compare only between sites with like neighbours, and to about 0.03 electron. A positive imbalance makes Vzz more positive, but uneven p orbitals, which aren't counted, often outweigh it.", "At La1, La2, La3, Ag and C, a coarser mesh of k-points may change the gradient by up to a quarter, or by 0.04 × 10²¹ V/m² where it is small.", "Where the asymmetry is near 1, Vzz's sign and axis say little.", "The remaining notes are on the crystal's structure and ground state.", "The magnetic order is undecided, since the lowest states are too close to rank with confidence. DFT often gives a metal weak moments that the real one lacks, so this one's may not be real."]}, "run_times": {"this_property": ["r²SCAN single point with electric field gradients, 2 runs (20 atoms, spin-polarised, 800 eV cutoff): 12 min (168 k-points) and 33 min (324 k-points) on 16 vCPUs (Intel Xeon).", "r²SCAN single point (20 atoms, 168 k-points, spin-polarised): 4.8 min on 16 vCPUs (Intel Xeon).", "Together these used 13 vCPU-hours."]}}